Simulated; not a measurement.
{"formula": "SrMgRhZn", "space_group": "R3m", "property": "optical response and colour of a metal", "method": {"name": "r²SCAN", "program": "dft", "known_error": "In our tests on 21 metals, its reflectance near 633 nm missed the measured one by 4 percentage points in the median, but by 19 to 28 in copper, TiN and AuAl₂, and in an earlier test by 38 in VN."}, "notes": ["The spectrum is that of independent particles, without local fields or spin–orbit coupling. The free electrons' damping isn't calculated, but taken as 0.1 eV. The transitions between bands are smeared by 0.1 eV, and their lifetimes, which would smooth peaks and dips, are left out.", "A reflectance is a flat surface's at normal incidence, and the colour is that of its mirror reflection in daylight. They and ε are means over polarisations. The film is free-standing and has that mean ε, and the sunlight is AM1.5G. The sphere is far smaller than the wavelength, and a value for a range is a mean over photon energy.", "The lowest plasmon is taken as the first energy at which ε₁ rises through zero with an ε₂ under 2, or under 5 if that zero is sharp. The strongest peak of energy loss can lie far higher."], "values": {"unscreened_plasma_energy_of_free_electrons_eV": 3.93, "least_unscreened_plasma_energy_over_polarisations_eV": 2.66, "polarisation_of_plasmon_and_onset": "across c", "lowest_plasmon_eV": 5.7, "interband_onset_eV": null, "reflectance_percent": {"450 nm": 59, "550 nm": 57, "633 nm": 57, "650 nm": 57}, "permittivity_at_633_nm": {"ε1": -7.0, "ε2": 15}, "interband_ε2": {"0.5 eV": 103, "0.75 eV": 33, "1 eV": 24, "1.25 eV": 17, "1.5 eV": 14, "2 eV": 14, "3 eV": 5.8, "5 eV": 2.1}, "plasmonic_quality_−ε1/ε2_at_633_nm": 0.48, "colour_CIELAB": {"L*": 80, "a*": 1, "b*": -2, "C*": 3}, "sunlight_absorbed_by_an_opaque_piece_percent": 38, "daylight_through_a_10_nm_film_percent": 33, "width_of_hyperbolic_range_eV": 0.0, "absorption_of_a_small_sphere_in_water_um2_per_um3": {"400 to 700 nm": 22, "700 to 1350 nm": 7.3}, "mean_interband_ε2_from_800_to_2500_nm": 30}, "structure": {"cell": {"a": 4.403, "c": 17.132}, "sites": [["Sr", "3a", 0, 0, 0], ["Mg", "3a", 0, 0, 0.188], ["Rh", "3a", 0, 0, 0.8021], ["Zn", "3a", 0, 0, 0.4618]], "relaxed_in": "r²SCAN", "starting_structure": "a calculated one from the Alexandria database"}, "ground_state": {"method": "r²SCAN", "program": "dft", "energy_above_hull_meV_per_atom": 83, "magnetic_order": "none"}, "notes_on_the_results": {"notes": ["The free electrons' plasma energy is 3.93 eV (4.4 across c and 2.7 along c). The plasmon is given for light polarised across c, where the crystal conducts best. With the transitions between bands, the lowest plasmon lies at 5.70 eV, where that polarisation's ε₁ rises through zero and ε₂, with the free electrons' part, is 1.7. By axis, the lowest plasmons are: 5.70 eV across c and none under 8 eV (a zero at 1.40 eV is too damped) along c.", "Up to 8 eV, the mean ε₂ of the transitions between bands has local peaks of 142 at 0.4 eV and 3.4 at 6.2 eV. For light polarised across c, the ε₂ of the transitions between bands is already over 1 at 0.3 eV, the lowest energy that is looked at, so no onset is given. A clear window, in which it stays under 1 just above the plasmon, is looked for only where the plasmon lies under 5 eV.", "At 633 nm, by axis, ε is −11 + 17i across c and 1.0 + 9.6i along c. Depending on the polarisation, it reflects 66% across c and 39% along c, a contrast of 27 points.", "Between 0.5 and 5 eV, a small sphere of it in water absorbs with its most prominent peak at 4.52 eV, where its cross-section for each volume is 145 μm² per μm³ and ε is −2.4 + 2.1i for the polarisation that absorbs most. The sphere's plasmon needs ε₁ near −3.5 and a small ε₂.", "From 1.41 eV to 3.14 eV, ε₁ is negative for one polarisation and positive for another, and that is the widest of several such stretches. But to count as hyperbolic it has to be larger in size than ε₂ in both, and no such range is 0.05 eV wide. Within that stretch it comes nearest at 2.24 eV, where ε is −10 + 13i across c and 2.5 + 9.4i along c."]}, "run_times": {"this_property": ["r²SCAN single point with independent-particle optics (4 atoms, 700 k-points, 175-point k-mesh for the optics, 64 bands, k·p interpolation between the k-points): 32 s on 4 vCPUs (AMD EPYC)."]}}